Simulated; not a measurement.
{"property": "core-level binding energies and their shifts (XPS)", "surface": "bare amorphous InGaZnO₄", "species": "SiH3(NSi2H6) (trisilylamine), after a reaction on the surface. It is split into H8NSi3 (bonded to the surface's O and Zn) and H (bonded to the surface's Ga). Within the adsorbate 1 Si–H bond opened. Within the slab 1 Ga–O bond opened.", "structure_from": "r²SCAN+rVV10 in our DFT code relaxed it, after a search with a learned potential. That search was for the whole adsorbate and met this product on the way, so other products may lie lower, and the barrier to it wasn't calculated. In that functional it lies at -3.01 eV from the clean slab and the free adsorbate.", "series": ["Core levels of the products of the adsorption of the monoaminosilanes on bare amorphous InGaZnO₄, changing the amino group"], "slab": "The slab was cut from a glass that the learned potential PET-MAD-S 1.6 quenched from the melt, and that r²SCAN+rVV10 relaxed to zero stress. Its lower part is held, and carries three split water molecules. That potential placed the water, and annealed the slab, and r²SCAN+rVV10 then chose among several forms. Here its cell has 51 O, 12 Zn, 12 In, 12 Ga, 15 H, 3 Si and N in all, on 1.16 nm², which makes 0.86 of the added species per nm². This is one patch of 1.2 nm² of one glass, whose sites differ from each other and from other patches'.", "definition": "A binding energy is the energy that takes one electron out of that atom's core shell, with the other electrons relaxed and the nuclei held, as in the main line of an X-ray photoelectron spectrum (XPS). It counts from the clean face's vacuum level, with the substrate's own lines held where they are on the clean face, as spectra are aligned in practice. A measured spectrum counts from the sample's Fermi level, and so lies several eV lower, so it's the distances between the lines here, the substrate's included, that compare with one. A shift is this line less the other, so that a positive one is a higher binding energy. Its initial-state part is the change in the depth of the shell's Kohn–Sham level without a hole, and its final-state part is the rest, which is negative where the hole is better screened. Satellites, multiplets and vibrations are left out.", "method": "Plane-wave PAW DFT in VASP 6.6.1, in r²SCAN, HSE06 and PBEsol, all on that one structure, with a cutoff of 450 eV, real-space projectors, Gaussian smearing of 0.05 eV, the Γ point, and the Coulomb kernel cut off across the vacuum. The PAW files are O, Zn, In_d, Ga_d, H, Si_GW and N_GW. Each energy is the difference of two self-consistent total energies, with and without the hole (ΔSCF). The hole is spherical and has no spin, and the rest of the core is frozen. The runs have no spin. The electron leaves the slab. Our own classical correction turns the thin slab, with a hole in every cell, into a thick solid with one hole. It treats the hole as a charge in a layered dielectric (after Komsa and Pasquarello, Phys. Rev. Lett. 110, 095505, 2013), whose permittivity is the slab's own answer to a field in r²SCAN. With a hole the bands' fillings are held, with few or no empty bands, so VASP's warnings of too few bands and of their order are expected. The energy is minimised until a step gains under 3 meV, or for at most 16 steps (twice, if those still gain over 30), in PBEsol from the ground state's orbitals, and then in each other functional from the last one's. That aims at the state which grows out of the ground state, though where the hole pulls an empty level down, electrons can drift into it. Charges are Bader's, from critic2, and count the hole's own. They're only a rough guide to a shift, since a hole makes its atom's basin swell, and the border between two atoms of one element moves easily. So a species' gain of Bader electrons overstates what the hole draws from the slab, most of all where its atom is bonded to the surface. A bond here is a distance within about 0.4 Å of the sum of two covalent radii. For H that is 0.3 Å, so a line's fragment may be named without an H that bridges to the surface.", "scale": "The calculation gives only differences, so each functional is made to match one measured line of each element, which no shift depends on: Si 2p3/2 at 107.1 eV in SiH4 gas (our estimate from the 107.3 eV that Ozaki et al., 2016 give for Si 2p, which we take for the doublet's centre); N 1s at 405.52 eV in NH3 gas (as given by Jana and Herbert, 2023); Zn 2p3/2 at 1021.8 eV from the Fermi level in zinc (as given by the X-Ray Data Booklet), with HSE06 made to match r²SCAN on ZnMe2 gas instead; O 1s at 539.9 eV in H2O gas (as given by Ozaki et al., 2016); Ga 2p3/2 at 1116.4 eV from the Fermi level in gallium (as given by the X-Ray Data Booklet), with HSE06 made to match r²SCAN on GaMe3 gas instead; In 3d5/2 at 443.9 eV from the Fermi level in indium (as given by the X-Ray Data Booklet), with HSE06 made to match r²SCAN on InMe3 gas instead. ", "known_errors": "Our lab check was on OH, water and small molecules on oxides, half of them on TiO₂. r²SCAN missed 14 measured shifts between two lines of one element in one sample by 0.30 eV on average, or 11% of their mean size (HSE06 by 0.31 eV and PBEsol by 0.29 eV), and by 1.1 at most, and had the right sign in 14 of the 14 of 0.2 eV or more. It missed 4 distances between lines of unlike elements by 0.34 eV on average, or 0.16% (HSE06 by 0.26 eV and PBEsol by 0.53 eV), and by 0.5 at most. That met our own marks. It had no case like this one, with such a species on this sort of substrate, so these values' errors may be larger. The scale of Zn, Ga and In is set in a metallic crystal, and carries over to other materials less well. On such scales r²SCAN's binding energies of gases were off from measurements by -0.1 to +0.1 eV for Sn, -1.2 to -0.3 eV for Ti, -1.1 to -0.3 eV for Cr, +0.3 to +0.4 eV for Fe and +0.2 to +0.9 eV for Co (at most 0.3%), and no other element was tested. A distance between such a line and another element's has that error too, and shifts between like compounds should be surer. On the molecules by which we chose the PAW files, r²SCAN's shifts differed on average from those of all-electron PySCF, whose whole core relaxes, by 0.18 eV for Si (7%; 6 molecules; 0.11 eV in the final-state part alone), 0.04 eV for N (1%; 8 molecules; 0.02 eV in the final-state part alone), 0.14 eV for Zn (6%; 3 molecules; 0.29 eV in the final-state part alone), 0.03 eV for O (2%; 8 molecules; 0.05 eV in the final-state part alone), 0.04 eV for Ga (2%; 4 molecules; 0.29 eV in the final-state part alone) and 0.04 eV for In (2%; 3 molecules; 0.08 eV in the final-state part alone). In tests on a few insulators and semiconductors, a line moved by 0.03 eV on average and 0.16 at most with the holes twice as far apart, at the same coverage (21 holes, in PBEsol); by 0.03 eV on average and 0.10 at most with a thicker slab (9 holes, in PBEsol); by 0.01 eV on average and 0.08 at most with a finer k-mesh (15 holes, in PBEsol); by 0.03 eV on average and 0.13 at most with a cutoff of 600 eV and exact projectors (9 holes, in r²SCAN). Between our thin slabs of one compound, the distance of the substrate's own lines from each other varies by up to about 0.4 eV (0.7 in SrTiO₃). No shift of a surface species from a free molecule was checked against measurements, and such a one also has the error of the face's vacuum level. The lines are for this coverage, and include the field of the species in the other cells. In three PBEsol tests outside metals, a quarter of the coverage moved a line by 0.14 to 0.37 eV, or 14 to 27% of the species' change to the vacuum level. A line also depends on its structure: bonds 0.02 Å shorter moved one molecule's Hf 4f by 0.22 eV.", "substrate": {"about": "Its own lines are of a hole on one atom near the clean slab's middle, which is only 5 Å under its outermost atoms, moved by their initial-state shifts to the mean of that element's atoms there.", "binding_energy_eV": {"In 3d5/2": {"r²SCAN": 450.38, "HSE06": 450.5, "PBEsol": 450.19}, "Ga 2p3/2": {"r²SCAN": 1123.01, "HSE06": 1123.15, "PBEsol": 1122.76}, "Zn 2p3/2": {"r²SCAN": 1027.16, "HSE06": 1027.3, "PBEsol": 1027.0}, "O 1s": {"r²SCAN": 536.04, "HSE06": 536.05, "PBEsol": 536.09}}, "standard_deviation_of_those_atoms'_levels_in_r²SCAN_eV": {"In": 0.25, "Ga": 0.2, "Zn": 0.23, "O": 0.27}, "electronic_permittivity_in_the_slab's_middle_in_r²SCAN": 4.2, "change_of_the_vacuum_level_from_the_clean_face's_in_r²SCAN_eV": -0.83}, "lines": [{"line": "Si 2p3/2", "atom": "Si1", "which_is": "Si in H8NSi3, bonded to 2 H and N, and to O of the surface", "atoms_like_it_with_itself": 1, "bond_lengths_ang": {"H": [1.48, 1.49], "N": [1.82], "surface O": [1.59]}, "height_over_the_clean_face's_outermost_heavy_atom_ang": 1.2, "binding_energy_eV": {"r²SCAN": 107.67, "HSE06": 107.76, "PBEsol": 107.49}, "shifts": [{"from": "free SiH3(NSi2H6)'s Si bonded to 3 H and N", "eV": {"r²SCAN": 0.51, "HSE06": 0.6, "PBEsol": 0.38}, "initial-state_part_in_r²SCAN_eV": 1.56, "final-state_part_in_r²SCAN_eV": -1.05}], "in_r²SCAN": {"bader_charge_without_and_with_the_hole_e": [2.88, 2.46], "species'_gain_of_bader_electrons_with_the_hole": 0.32, "correction_for_the_hole's_images_already_included_eV": 3.02}}, {"line": "N 1s", "atom": "N2", "which_is": "N in H8NSi3, bonded to 3 Si, and to Zn of the surface", "atoms_like_it_with_itself": 1, "bond_lengths_ang": {"Si": [1.77, 1.8, 1.82], "surface Zn": [2.17]}, "height_over_the_clean_face's_outermost_heavy_atom_ang": 0.5, "binding_energy_eV": {"r²SCAN": 404.62, "HSE06": 404.73, "PBEsol": 404.64}, "shifts": [{"from": "free SiH3(NSi2H6)'s N bonded to 3 Si", "eV": {"r²SCAN": 0.75, "HSE06": 0.86, "PBEsol": 0.63}, "initial-state_part_in_r²SCAN_eV": 2.18, "final-state_part_in_r²SCAN_eV": -1.43}], "in_r²SCAN": {"bader_charge_without_and_with_the_hole_e": [-2.25, -1.73], "species'_gain_of_bader_electrons_with_the_hole": 0.21, "correction_for_the_hole's_images_already_included_eV": 2.94}}, {"line": "Si 2p3/2", "atom": "Si3", "which_is": "Si in H8NSi3, bonded to 3 H and N", "atoms_like_it_with_itself": 1, "bond_lengths_ang": {"H": [1.48, 1.48, 1.48], "N": [1.8]}, "height_over_the_clean_face's_outermost_heavy_atom_ang": 1.1, "binding_energy_eV": {"r²SCAN": 107.37, "HSE06": 107.45, "PBEsol": 107.21}, "shifts": [{"from": "free SiH3(NSi2H6)'s Si bonded to 3 H and N", "eV": {"r²SCAN": 0.22, "HSE06": 0.3, "PBEsol": 0.11}, "initial-state_part_in_r²SCAN_eV": 1.33, "final-state_part_in_r²SCAN_eV": -1.11}], "in_r²SCAN": {"bader_charge_without_and_with_the_hole_e": [2.69, 1.95], "species'_gain_of_bader_electrons_with_the_hole": 0.15, "correction_for_the_hole's_images_already_included_eV": 3.0}}, {"line": "Si 2p3/2", "atom": "Si4", "which_is": "Si in H8NSi3, bonded to 3 H and N", "atoms_like_it_with_itself": 1, "bond_lengths_ang": {"H": [1.48, 1.48, 1.49], "N": [1.77]}, "height_over_the_clean_face's_outermost_heavy_atom_ang": 0.9, "binding_energy_eV": {"r²SCAN": 107.65, "HSE06": 107.76, "PBEsol": 107.44}, "shifts": [{"from": "free SiH3(NSi2H6)'s Si bonded to 3 H and N", "eV": {"r²SCAN": 0.49, "HSE06": 0.6, "PBEsol": 0.34}, "initial-state_part_in_r²SCAN_eV": 1.8, "final-state_part_in_r²SCAN_eV": -1.31}], "in_r²SCAN": {"bader_charge_without_and_with_the_hole_e": [2.72, 1.95], "species'_gain_of_bader_electrons_with_the_hole": 0.18, "correction_for_the_hole's_images_already_included_eV": 2.95}}, {"line": "Zn 2p3/2", "atom": "Zn5", "which_is": "surface Zn bonded to 3 O, and to N of the species", "atoms_like_it_with_itself": 1, "bond_lengths_ang": {"O": [1.91, 1.94, 2.02], "species N": [2.17]}, "height_over_the_clean_face's_outermost_heavy_atom_ang": -1.6, "binding_energy_eV": {"r²SCAN": 1027.47, "HSE06": 1027.59, "PBEsol": 1027.31}, "shifts": [{"from": "the substrate's own line", "eV": {"r²SCAN": 0.31, "HSE06": 0.29, "PBEsol": 0.31}, "initial-state_part_in_r²SCAN_eV": 0.29, "final-state_part_in_r²SCAN_eV": 0.02}], "in_r²SCAN": {"bader_charge_without_and_with_the_hole_e": [1.27, 1.86], "correction_for_the_hole's_images_already_included_eV": 2.68}}, {"line": "O 1s", "atom": "O6", "which_is": "surface O bonded to Ga, and to Si of the species", "atoms_like_it_with_itself": 1, "bond_lengths_ang": {"Ga": [1.82], "species Si": [1.59]}, "height_over_the_clean_face's_outermost_heavy_atom_ang": 0.4, "binding_energy_eV": {"r²SCAN": 537.19, "HSE06": 537.19, "PBEsol": 537.19}, "shifts": [{"from": "the substrate's own line", "eV": {"r²SCAN": 1.16, "HSE06": 1.14, "PBEsol": 1.11}, "initial-state_part_in_r²SCAN_eV": 0.15, "final-state_part_in_r²SCAN_eV": 1.01}], "in_r²SCAN": {"bader_charge_without_and_with_the_hole_e": [-1.5, -0.85], "correction_for_the_hole's_images_already_included_eV": 2.89}}, {"line": "Ga 2p3/2", "atom": "Ga7", "which_is": "surface Ga bonded to H and 3 O", "atoms_like_it_with_itself": 1, "bond_lengths_ang": {"H": [1.53], "O": [1.84, 1.86, 1.91]}, "height_over_the_clean_face's_outermost_heavy_atom_ang": -1.9, "binding_energy_eV": {"r²SCAN": 1122.99, "HSE06": 1123.05, "PBEsol": 1122.76}, "shifts": [{"from": "the substrate's own line", "eV": {"r²SCAN": -0.02, "HSE06": -0.1, "PBEsol": 0.0}, "initial-state_part_in_r²SCAN_eV": -0.08, "final-state_part_in_r²SCAN_eV": 0.06}], "in_r²SCAN": {"bader_charge_without_and_with_the_hole_e": [1.59, 1.97], "correction_for_the_hole's_images_already_included_eV": 2.63}}], "agreement_of_the_functionals": {"shifts_whose_sign_they_agree_on": 6, "shifts_whose_sign_they_disagree_on": 0, "other_shifts_within_0.1_eV_of_zero_in_one_or_more": 1, "their_mean_span": "0.15 eV, or 31% of the shifts' mean size"}, "clean_face's_top_atoms'_binding_energies_in_r²SCAN_eV": ["Ga bonded to 4 O, 2.5 Å deep: 1122.68", "Ga bonded to 4 O, 1.2 Å deep: 1123.17", "Zn bonded to 3 O, 3.0 Å deep: 1027.48", "Zn bonded to 3 O, 1.9 Å deep: 1028.13", "O bonded to Ga and In, 0.0 Å deep: 535.19", "O bonded to 2 Ga and Zn, 3.1 Å deep: 536.43", "O bonded to Zn and 2 Ga, 0.9 Å deep: 537.14", "O bonded to Ga, Zn and In, 2.0 Å deep: 536.06", "O bonded to Ga, Zn and In, 2.1 Å deep: 536.50", "O bonded to 3 Ga, 2.8 Å deep: 535.98", "O bonded to 3 Ga, 1.5 Å deep: 537.15", "O bonded to 2 Ga, 0.4 Å deep: 535.70"], "structure": {"about": "In Å, with z along the outward normal. The atoms with lines are numbered, and the rest of the species and the slab's nearest atoms follow.", "cell_ang": [[10.829, 0.0, 0.0], [0.318, 10.751, 0.0], [0.0, 0.0, 24.0]], "atoms": ["Si1 0.00 0.00 0.00", "N2 0.90 1.39 -0.76", "Si3 0.24 2.95 -0.13", "Si4 2.62 1.27 -0.39", "Zn5 0.85 1.84 -2.88", "O6 -0.16 -1.32 -0.88", "Ga7 -1.84 0.18 -3.10", "H -0.11 2.76 1.30", "H -0.96 3.31 -0.92", "H 1.33 3.95 -0.25", "H 3.38 2.17 -1.29", "H 2.91 1.60 1.03", "H 3.03 -0.14 -0.66", "H 0.80 -0.27 1.22", "H -1.31 0.59 0.37", "H -2.59 0.17 -1.76", "Ga 0.25 -2.17 -2.43", "O -0.92 1.70 -3.58", "O -2.78 -0.34 -4.61", "O -0.59 -1.15 -3.64", "O 1.24 3.71 -3.19", "O 2.21 0.61 -3.72", "Zn 3.30 -0.90 -2.83", "Zn 4.22 1.48 -3.58", "O 4.09 3.32 -3.61", "O 3.22 5.63 -1.23", "Ga -1.41 -1.38 -5.42", "O 2.12 -2.19 -2.40", "O 4.96 -0.15 -2.90", "Zn -4.63 -0.40 -4.33", "Ga 1.73 0.37 -5.51", "In 4.69 4.83 -2.36", "O -1.61 4.72 -3.66", "O 0.71 6.71 -2.67", "In 2.50 3.86 -4.94", "O 1.82 2.14 -6.06", "Ga 0.14 5.16 -3.52", "In -1.72 3.03 -4.98"]}, "run_times": ["the ground state of a slab in VASP, in PBEsol and then r²SCAN and then HSE06, with its answer to a field (106 atoms): 1,426 s on 16 vCPUs (AMD EPYC).", "a core hole of a slab in VASP, in PBEsol and then r²SCAN and then HSE06, 7 runs (106 atoms): 771 to 1,074 s each on 16 vCPUs (AMD EPYC)."]}